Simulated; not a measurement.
{"title": "an adsorbed AuBr taking Br from the terrace, and leaving as AuBr₂, on Au(111) with 1 Br on the cell's terrace", "sort": "a metal adatom's uptake of a ligand, and its desorption", "process": "chemical etching, by neutral molecules or atoms in a vacuum, with no ions, light or solvent", "equation": "*AuBr + *Br → AuBr₂(g)", "notation": "A star marks an atom or group that is bound to the metal, and (g) one molecule in the gas. The adatom is written with every ligand that touches it, whether or not that also touches the terrace.", "surface": "Au(111), with one Au adatom as *AuBr, and 1 further Br on the terrace in each cell (0.9 per nm²). A learned potential relaxed 240 arrangements, and DFT 3 of the lowest that have just those ligands on the adatom, a further Br near it and a whole terrace. The lowest that kept those ligands and the terrace in DFT is used, and another form may be lower.", "series": [{"series": "A metal's adatom takes a ligand from the terrace and desorbs (the element that it takes: Br; the atoms of that element that it already has: 1; its other ligands, which are O atoms: 0; the atoms of that element on the cell's terrace: 1)", "what_changes": "the metal and its face", "here": "Au on Au(111)"}, {"series": "A metal's adatom takes a ligand from the terrace and desorbs (the metal and its face: Au on Au(111); the atoms of that element that it already has: 1; its other ligands, which are O atoms: 0; the atoms of that element on the cell's terrace: 1)", "what_changes": "the element that it takes", "here": "Br"}, {"series": "A metal's adatom takes a ligand from the terrace and desorbs (the metal and its face: Au on Au(111); the element that it takes: Br; its other ligands, which are O atoms: 0; the atoms of that element on the cell's terrace: 1)", "what_changes": "the atoms of that element that it already has", "here": 1}, {"series": "A metal's adatom takes a ligand from the terrace and desorbs (the metal and its face: Au on Au(111); the element that it takes: Br; the atoms of that element that it already has: 1; its other ligands, which are O atoms: 0)", "what_changes": "the atoms of that element on the cell's terrace", "here": 1}], "method": {"slab": "The slab was cut from the bulk crystal, with 4 atomic layers. The lowest 2 are held at the bulk's places. For this record DFT relaxed all but the 32 held atoms of the slab's 67 (Au₆₅Br₂), in a periodic cell of 11.60 by 11.60 Å at 120° (1.16 nm²) that is 22.5 Å high.", "dft": "Plane-wave PAW DFT, with a cutoff of 510 eV (around which the plane waves fade out), a 4×4 mesh of k-points shifted from Γ by 0.5 and 0.5 of a step, Gaussian smearing of 0.2 eV and a dipole correction. Each gas is one molecule in a box, at the same cutoff. Structures were converged on r²SCAN+rVV10's own forces, to 0.03 eV/Å unless a doubt says otherwise, by our optimiser, in which a learned potential only chooses the next point. Each energy is then a single point with a search for lower electronic states, magnetic ones included. The values in rev-vdW-DF2 and RPBE are such single points on r²SCAN+rVV10's structures, and not those methods' own minima or saddles. RPBE has no dispersion term, so can put a state that dispersion binds, as it does a large adsorbed molecule, far too high.", "search": "Paths were searched with the potential PET-MAD (PET-MAD-S 1.6, learned from r²SCAN without spin), with D3(BJ) added. From 2 choices of reacting atoms it relaxed 96 poses with the bonds half made, tried to climb from 4 of them to saddles, and drove the bonds from 10 other starts, and found 10 paths, repeats included. The choices were of these sorts: with Br pulled along the terrace; with Br pulled off the terrace. 4 of the lowest paths were then tried in DFT. Each saddle has a negative curvature in DFT, and was followed down on both sides. A lower path, or another reaction altogether, may exist. Beside those counts, a second search from 23 new starts, with another learned potential, offered DFT two further paths. DFT's choice at that stage came from it. The path from those searches leaves out a move of over 1 Å on the terrace. So a learned potential tried 256 hops, turns and uptakes, in search of a whole route, with any minima that the terrace's symmetry or an exchange of like atoms relates taken as one. DFT sized 3 routes, by a few steps of relaxation at new minima, and across the proposed modes of new saddles. The record gives the best that DFT then followed, with each saddle converged and followed down on both sides, and from intermediate 5 on it's the earlier path. Not every saddle's vibrations were calculated, and at those without, only a few directions were tested for a second negative curvature.", "zero_point_terms": "They are harmonic, from the vibrations of 9 atoms at and around the reacting bonds, with all the others held.", "warnings": "The optimiser's points go through the program's interface for dynamics, which can warn of a trajectory's energy whenever the search jumps to an unrelated structure. A real change of electronic state at a given structure shows against its single point, and is then listed as a doubt."}, "known_errors": ["This sort of step hasn't been checked against measurements. In a related check of 14 measured bonds of H, O, Cl and I atoms to metals, r²SCAN+rVV10 overbound by a mean 12% (28% in the four with a halogen), where RPBE erred by 5%.", "In 25 such steps whose site and path were searched again, from other seeds and harder, the barrier moved by a mean 0.09 eV (16%). It fell by 0.1 to 0.2 eV in four, and rose by 0.1 to 0.5 eV in six. ", "Energies are electronic ones, extrapolated to no smearing, with no zero-point, thermal or entropy terms and no spin–orbit coupling. They hold for this slab and coverage, and the slab's size wasn't varied for this case.", "The adatom stands for one that a step edge, an ion or earlier etching has supplied, and the cost of making it isn't included. Real metals often etch through a thicker reacted layer, or as dimers and trimers, which weren't calculated."], "doubts": ["The leaving molecule has an open shell, for which semilocal DFT without spin–orbit coupling is less sure. That bears only on the energies to the gas.", "The slab lacks the real face's herringbone reconstruction.", "Some of these results are doubtful; see the notes after them."], "reacting_bonds": {"mechanism_searched": "The adatom binds one more Br, which may also stay bound to the terrace. The path ends at the adsorbed AuBr₂, if that has a minimum, and the desorption is then given only as an energy.", "bonds_to_form": ["Au65–Br67"], "bonds_free_to_break_or_stay": ["Au61–Br67", "Au64–Br67"]}, "outcome": "6 saddles were found on the path. The step's largest rise is from the path's end to the products apart. The barrier's saddle is that of the approach across the terrace, with the new bond's atoms still 5.7 Å apart. The new bond forms over another saddle than the barrier's, which r²SCAN+rVV10 puts at +0.05 eV from the surface before the step. At the path's end the new ligand is on 1 terrace atom.", "values": [{"quantity": "barrier", "definition": "The energy of saddle 2 less that of the surface before the step. It's the path's largest rise from a minimum to a later saddle. Each method takes its own largest such value, among the sound states that it calculated, so in RPBE it's from the surface before the step to saddle 6.", "eV": {"r²SCAN+rVV10": 0.08, "rev-vdW-DF2": 0.05, "RPBE": 0.02}, "agreement": "The slab's 2 methods with dispersion span 0.03 eV.", "zero_point_term_to_add_eV": {"r²SCAN+rVV10": 0.0}}, {"quantity": "reverse barrier", "definition": "The energy of saddle 2 less that of the path's end. It's the largest such rise on the way back from the path's end, from a minimum that has the new bond, and before any clearly lower one that lacks it. Each method takes its own largest such value, among the sound states that it calculated, so in RPBE it's from the path's end to saddle 6.", "eV": {"r²SCAN+rVV10": 0.35, "rev-vdW-DF2": 0.41, "RPBE": 0.61}, "agreement": "The slab's 2 methods with dispersion span 0.06 eV, or 17% of r²SCAN+rVV10's value.", "zero_point_term_to_add_eV": {"r²SCAN+rVV10": 0.0}}, {"quantity": "largest rise", "definition": "Each method's own largest rise from one state to a later one, between the reactants and the products, among the states that it calculated. In r²SCAN+rVV10 it's from the path's end to the products apart.", "eV": {"r²SCAN+rVV10": 3.06, "rev-vdW-DF2": 2.51, "RPBE": 1.22}, "agreement": "The slab's 2 methods with dispersion span 0.55 eV, or 18% of r²SCAN+rVV10's value.", "zero_point_term_to_add_eV": {"r²SCAN+rVV10": -0.01}}, {"quantity": "reaction energy", "definition": "The energy of the products apart less that of the surface before the step. It's negative where the step releases energy. The surface after was relaxed from this path's end, and may not be in its lowest form.", "eV": {"r²SCAN+rVV10": 2.79, "rev-vdW-DF2": 2.15, "RPBE": 0.64}, "agreement": "The slab's 2 methods with dispersion agree on the sign, and span 0.64 eV, or 23% of r²SCAN+rVV10's value. RPBE, without dispersion, has the same sign as r²SCAN+rVV10.", "zero_point_term_to_add_eV": {"r²SCAN+rVV10": -0.02}}, {"quantity": "reaction energy before anything leaves", "definition": "The energy of the path's end less that of the surface before the step. The path's end may not be the adsorbed product's lowest form.", "eV": {"r²SCAN+rVV10": -0.27, "rev-vdW-DF2": -0.36, "RPBE": -0.58}, "agreement": "The slab's 2 methods with dispersion agree on the sign, and span 0.09 eV, or 33% of r²SCAN+rVV10's value. RPBE, without dispersion, has the same sign as r²SCAN+rVV10.", "zero_point_term_to_add_eV": {"r²SCAN+rVV10": 0.0}}, {"quantity": "desorption energy of what leaves", "definition": "The energy of the products apart less that of the path's end. It includes the surface's relaxation afterwards, and no barrier to it was searched for. The path's end may not be the adsorbed product's lowest form.", "eV": {"r²SCAN+rVV10": 3.06, "rev-vdW-DF2": 2.51, "RPBE": 1.22}, "agreement": "The slab's 2 methods with dispersion agree on the sign, and span 0.55 eV, or 18% of r²SCAN+rVV10's value. RPBE, without dispersion, has the same sign as r²SCAN+rVV10.", "zero_point_term_to_add_eV": {"r²SCAN+rVV10": -0.01}}], "rate_constants": {"about": "log₁₀ of rates in s⁻¹ over one saddle at one site, by harmonic transition-state theory. Each takes its method's energies, and r²SCAN+rVV10's quantum vibrations of the atoms that the zero-point terms cover, with those under 50 cm⁻¹ raised to that. The spread is that of the methods with dispersion. It isn't the whole error, since tunnelling, other paths, anharmonic motion and the other atoms' entropy are left out. None is given where a barrier is too low for the theory, or from a molecule that the method binds by under 3kT. They haven't been checked against measurements, and aren't rates of growth or etching.", "tables": [{"of": "From the surface before the step over saddle 2. The products lie above this saddle, so the whole step can be far slower.", "rates": [{"celsius": 25, "log10_per_second": {"r²SCAN+rVV10": 10.8, "rev-vdW-DF2": 11.3, "RPBE": null}, "spread_in_decades": 0.5}, {"celsius": 250, "log10_per_second": {"r²SCAN+rVV10": 11.4, "rev-vdW-DF2": 11.6, "RPBE": null}, "spread_in_decades": 0.2}, {"celsius": 600, "log10_per_second": {"r²SCAN+rVV10": 11.7, "rev-vdW-DF2": 11.8, "RPBE": null}, "spread_in_decades": 0.1}]}, {"of": "Backwards from the path's end over saddle 2. In RPBE another of the path's rises is larger, so there the step can be slower than this.", "rates": [{"celsius": 25, "log10_per_second": {"r²SCAN+rVV10": 6.3, "rev-vdW-DF2": 5.2, "RPBE": 2.4}, "spread_in_decades": 1.1}, {"celsius": 250, "log10_per_second": {"r²SCAN+rVV10": 8.8, "rev-vdW-DF2": 8.2, "RPBE": 6.6}, "spread_in_decades": 0.6}, {"celsius": 600, "log10_per_second": {"r²SCAN+rVV10": 10.2, "rev-vdW-DF2": 9.8, "RPBE": 8.8}, "spread_in_decades": 0.4}]}]}, "notes": ["A separate search found no form of the adsorbed product that lies more than 0.05 eV below the path's end in r²SCAN+rVV10.", "rev-vdW-DF2's values are less sure, since the program warned of the leaving gas (fractionally occupied shell)."], "states": {"about": "All of these are r²SCAN+rVV10's, unless a key names another method. An atom's number is its place in the cell, and a bonded neighbour is any atom within about 1.3 times the sum of the covalent radii, which at a saddle can be a mere contact. Energies count from the surface before the step, with any arriving gas far away. An imaginary wavenumber is from DFT's curvature along a direction that the optimiser's model gave, so its size is a lower limit. Atoms' moments are Hirshfeld's. Where a molecule has no bound empty level, its LUMO is a state of its box. A d band's centre is taken from 10 eV below the Fermi level to 5 eV above. The dipole is the whole cell's, and is positive where its positive end is on top.", "in_order": [{"state": "the surface before the step", "is": "a minimum", "energy_eV": 0.0, "lengths_Å": {"Au65–Br67": 4.81, "Au61–Br67": 3.97, "Au64–Br67": 6.35}, "bonded_neighbours_Å": {"Au61": "9 Au at 2.77 to 2.97", "Au64": "9 Au at 2.85 to 2.94", "Au65": "Br66 2.52, Au52 2.66, Au53 2.67, Au49 2.68", "Br67": "Au58 2.71, Au57 2.74, Au62 2.77"}, "bader_charges_e": {"Au61": -0.01, "Au64": -0.01, "Au65": 0.09, "Br67": -0.29}, "work_function_eV": 5.44, "d_band_centres_from_the_fermi_level_eV": {"Au61": -3.75, "Au64": -3.69, "Au65": -3.42}, "dipole_e_Å": -0.13}, {"state": "the path's start", "is": "a minimum", "energy_eV": 0.0, "lengths_Å": {"Au65–Br67": 4.81, "Au61–Br67": 3.97, "Au64–Br67": 6.35}}, {"state": "saddle 1", "is": "a saddle", "energy_eV": 0.07, "lengths_Å": {"Au65–Br67": 5.5, "Au61–Br67": 4.61, "Au64–Br67": 5.38}, "angles_deg": {"Au61–Br67–Au65": 95, "Au64–Br67–Au65": 108}, "imaginary_wavenumber_per_cm": 21, "bonded_neighbours_Å": {"Au61": "9 Au at 2.78 to 2.98", "Au64": "9 Au at 2.85 to 2.94", "Au65": "Br66 2.53, Au52 2.66, Au53 2.67, Au49 2.68", "Br67": "Au58 2.67, Au62 2.70"}, "bader_charges_e": {"Au61": -0.02, "Au64": -0.01, "Au65": 0.1, "Br67": -0.31}, "work_function_eV": 5.51, "dipole_e_Å": -0.17, "other_bonds_since_the_reactants": "Au57–Br67 parted"}, {"state": "intermediate 1", "is": "a minimum", "energy_eV": 0.06, "lengths_Å": {"Au65–Br67": 5.81, "Au61–Br67": 4.93, "Au64–Br67": 4.95}, "other_bonds_since_the_reactants": "Au63–Br67 formed, and Au57–Br67 parted"}, {"state": "saddle 2", "is": "a saddle", "energy_eV": 0.08, "lengths_Å": {"Au65–Br67": 5.71, "Au61–Br67": 5.42, "Au64–Br67": 4.59}, "angles_deg": {"Au61–Br67–Au65": 84, "Au64–Br67–Au65": 117}, "imaginary_wavenumber_per_cm": 21, "bonded_neighbours_Å": {"Au61": "9 Au at 2.77 to 2.98", "Au64": "9 Au at 2.84 to 2.96", "Au65": "Br66 2.53, Au52 2.67, Au53 2.67, Au49 2.67", "Br67": "Au58 2.67, Au63 2.68"}, "bader_charges_e": {"Au61": -0.02, "Au64": -0.01, "Au65": 0.1, "Br67": -0.31}, "work_function_eV": 5.5, "dipole_e_Å": -0.16, "other_bonds_since_the_reactants": "Au63–Br67 formed, and Au57–Br67 parted"}, {"state": "intermediate 2", "is": "a minimum", "energy_eV": 0.0, "lengths_Å": {"Au65–Br67": 5.65, "Au61–Br67": 6.33, "Au64–Br67": 3.92}, "other_bonds_since_the_reactants": "Au59–Br67 and Au63–Br67 formed, and Au57–Br67 and Au62–Br67 parted"}, {"state": "saddle 3", "is": "a saddle", "energy_eV": 0.04, "lengths_Å": {"Au65–Br67": 5.24, "Au61–Br67": 5.55, "Au64–Br67": 3.29}, "angles_deg": {"Au61–Br67–Au65": 53, "Au64–Br67–Au65": 50}, "imaginary_wavenumber_per_cm": 20, "bonded_neighbours_Å": {"Au61": "9 Au at 2.78 to 2.98", "Au64": "9 Au at 2.82 to 3.02", "Au65": "Br66 2.54, Au52 2.67, Au53 2.67, Au49 2.68", "Br67": "Au59 2.66, Au63 2.68"}, "bader_charges_e": {"Au61": -0.02, "Au64": 0.03, "Au65": 0.1, "Br67": -0.31}, "work_function_eV": 5.5, "dipole_e_Å": -0.16, "other_bonds_since_the_reactants": "Au59–Br67 and Au63–Br67 formed, and Au57–Br67, Au58–Br67 and Au62–Br67 parted"}, {"state": "intermediate 3", "is": "a minimum", "energy_eV": 0.02, "lengths_Å": {"Au65–Br67": 4.67, "Au61–Br67": 4.99, "Au64–Br67": 2.8}, "other_bonds_since_the_reactants": "Au59–Br67 and Au63–Br67 formed, and Au57–Br67, Au58–Br67 and Au62–Br67 parted"}, {"state": "saddle 4", "is": "a saddle", "energy_eV": 0.05, "lengths_Å": {"Au65–Br67": 4.81, "Au61–Br67": 4.52, "Au64–Br67": 2.68}, "angles_deg": {"Au61–Br67–Au65": 63, "Au64–Br67–Au65": 54}, "imaginary_wavenumber_per_cm": 22, "bonded_neighbours_Å": {"Au61": "9 Au at 2.77 to 2.97", "Au64": "Br67 2.68, 9 Au at 2.82 to 3.06", "Au65": "Br66 2.54, Au52 2.66, Au53 2.67, Au49 2.68", "Br67": "Au59 2.66, Au64 2.68"}, "bader_charges_e": {"Au61": -0.02, "Au64": 0.07, "Au65": 0.1, "Br67": -0.32}, "work_function_eV": 5.52, "dipole_e_Å": -0.17, "other_bonds_since_the_reactants": "Au59–Br67 formed, and Au57–Br67, Au58–Br67 and Au62–Br67 parted"}, {"state": "intermediate 4", "is": "a minimum", "energy_eV": 0.0, "lengths_Å": {"Au65–Br67": 5.13, "Au61–Br67": 4.0, "Au64–Br67": 2.76}, "other_bonds_since_the_reactants": "Au59–Br67 and Au60–Br67 formed, and Au57–Br67, Au58–Br67 and Au62–Br67 parted"}, {"state": "saddle 5", "is": "a saddle", "energy_eV": 0.05, "lengths_Å": {"Au65–Br67": 4.68, "Au61–Br67": 3.33, "Au64–Br67": 2.68}, "angles_deg": {"Au61–Br67–Au65": 73, "Au64–Br67–Au65": 56}, "imaginary_wavenumber_per_cm": 22, "bonded_neighbours_Å": {"Au61": "9 Au at 2.79 to 3.09", "Au64": "Br67 2.68, 9 Au at 2.84 to 3.11", "Au65": "Br66 2.53, Au52 2.65, Au53 2.67, Au49 2.68", "Br67": "Au60 2.68, Au64 2.68"}, "bader_charges_e": {"Au61": 0.02, "Au64": 0.07, "Au65": 0.1, "Br67": -0.32}, "work_function_eV": 5.53, "dipole_e_Å": -0.18, "other_bonds_since_the_reactants": "Au60–Br67 formed, and Au57–Br67, Au58–Br67 and Au62–Br67 parted"}, {"state": "intermediate 5", "is": "a minimum", "energy_eV": 0.03, "lengths_Å": {"Au65–Br67": 3.71, "Au61–Br67": 2.69, "Au64–Br67": 2.69}, "other_bonds_since_the_reactants": "Au57–Br67, Au58–Br67 and Au62–Br67 parted"}, {"state": "saddle 6", "is": "a saddle", "energy_eV": 0.05, "lengths_Å": {"Au65–Br67": 3.06, "Au61–Br67": 2.98, "Au64–Br67": 2.66}, "angles_deg": {"Au61–Br67–Au65": 103, "Au64–Br67–Au65": 86}, "imaginary_wavenumber_per_cm": 37, "bonded_neighbours_Å": {"Au61": "9 Au at 2.77 to 3.09, Br67 2.98", "Au64": "Br67 2.66, 9 Au at 2.82 to 3.09", "Au65": "Br66 2.57, Au52 2.67, Au49 2.67, Au53 2.67", "Br67": "Au64 2.66, Au61 2.98"}, "bader_charges_e": {"Au61": 0.04, "Au64": 0.07, "Au65": 0.14, "Br67": -0.34}, "work_function_eV": 5.57, "dipole_e_Å": -0.21, "other_bonds_since_the_reactants": "Au57–Br67, Au58–Br67 and Au62–Br67 parted"}, {"state": "the path's end", "is": "a minimum", "energy_eV": -0.27, "lengths_Å": {"Au65–Br67": 2.42, "Au61–Br67": 5.63, "Au64–Br67": 3.96}, "bonded_neighbours_Å": {"Au61": "9 Au at 2.85 to 2.95", "Au64": "9 Au at 2.85 to 2.94", "Au65": "Br66 2.42, Br67 2.42, Au53 2.87, Au49 2.87", "Br67": "Au65 2.42, Au52 2.71"}, "bader_charges_e": {"Au61": -0.03, "Au64": -0.02, "Au65": 0.23, "Br67": -0.27}, "work_function_eV": 5.35, "dipole_e_Å": -0.06, "other_bonds_since_the_reactants": "Au52–Br67 formed, and Au52–Au65, Au57–Br67, Au58–Br67 and Au62–Br67 parted"}, {"state": "the surface after the step", "is": "a minimum", "bonded_neighbours_Å": {"Au61": "9 Au at 2.90 to 2.92", "Au64": "9 Au at 2.90 to 2.92"}, "bader_charges_e": {"Au61": -0.03, "Au64": -0.03}, "work_function_eV": 5.26, "dipole_e_Å": -0.01}, {"state": "the leaving gas", "is": "a molecule of AuBr₂", "lengths_Å": {"Au65–Br67": 2.33}, "bonded_neighbours_Å": {"Au65": "Br67 2.33, Br66 2.33", "Br67": "Au65 2.33"}, "bader_charges_e": {"Au65": 0.34, "Br67": -0.17}, "moments_muB": {"molecule": 1.0, "Br66": 0.36, "Br67": 0.36, "Au65": 0.28}, "homo_lumo_gap_eV": {"r²SCAN+rVV10": 0.21}}]}, "structures": {"about": "Positions in Å of the reacting groups and the atoms that hold them, with the vacuum along +z. The minima and saddles are r²SCAN+rVV10's. The slab is periodic in its plane, so two bonded atoms may be printed a cell apart.", "the path's start": "Au49 -0.17 6.72 12.98; Au52 1.44 4.13 13.24; Au53 3.04 6.70 12.94; Au54 1.37 9.25 13.19; Au57 5.85 6.53 13.11; Au58 4.23 9.33 13.10; Au59 2.87 11.78 13.13; Au60 -4.33 4.13 13.13; Au61 -2.94 6.68 13.07; Au62 -4.25 9.29 13.10; Au63 -0.02 1.71 13.08; Au64 -1.46 4.18 13.13; Au65 1.47 6.11 15.02; Br66 1.49 8.49 15.86; Br67 -0.08 -1.68 15.14", "saddle 1": "Au49 -0.18 6.73 12.98; Au52 1.45 4.14 13.24; Au53 3.06 6.70 12.97; Au54 1.38 9.25 13.18; Au57 5.86 6.66 13.07; Au58 4.25 9.28 13.10; Au59 2.85 11.79 13.12; Au60 -4.36 4.19 13.13; Au61 -2.95 6.68 13.10; Au62 -4.28 9.23 13.11; Au63 -0.03 1.75 13.09; Au64 -1.48 4.20 13.12; Au65 1.44 6.12 15.02; Br66 1.45 8.51 15.85; Br67 -0.05 -0.51 15.29", "saddle 2": "Au49 -0.18 6.72 12.98; Au52 1.48 4.16 13.23; Au53 3.07 6.66 12.98; Au54 1.41 9.23 13.17; Au57 5.87 6.65 13.11; Au58 4.35 9.16 13.09; Au59 2.85 11.76 13.08; Au60 -4.35 4.17 13.13; Au61 -2.95 6.68 13.12; Au62 -4.29 9.18 13.08; Au63 0.04 1.74 13.12; Au64 -1.48 4.20 13.10; Au65 1.43 6.13 15.03; Br66 1.42 8.52 15.83; Br67 -0.51 0.29 15.30", "saddle 3": "Au49 -0.18 6.74 12.98; Au52 1.46 4.17 13.22; Au53 3.08 6.72 12.98; Au54 1.42 9.22 13.16; Au57 5.85 6.71 13.13; Au58 4.41 9.20 13.06; Au59 2.77 11.78 13.11; Au60 -4.39 4.23 13.13; Au61 -2.96 6.72 13.13; Au62 -4.33 9.21 13.12; Au63 0.09 1.67 13.13; Au64 -1.49 4.24 13.06; Au65 1.45 6.14 15.02; Br66 1.48 8.55 15.82; Br67 -1.50 1.82 15.29", "saddle 4": "Au49 -0.17 6.77 12.98; Au52 1.50 4.11 13.22; Au53 3.08 6.71 12.98; Au54 1.40 9.20 13.17; Au57 5.86 6.70 13.13; Au58 4.42 9.21 13.10; Au59 2.86 11.64 13.12; Au60 -4.40 4.20 13.07; Au61 -2.97 6.72 13.11; Au62 -4.34 9.21 13.16; Au63 0.05 1.63 13.09; Au64 -1.40 4.25 13.11; Au65 1.45 6.09 15.00; Br66 1.46 8.48 15.84; Br67 -2.10 2.86 15.30", "saddle 5": "Au49 -0.19 6.78 12.97; Au52 1.49 4.09 13.22; Au53 3.06 6.73 12.98; Au54 1.43 9.24 13.17; Au57 5.83 6.77 13.12; Au58 4.38 9.25 13.11; Au59 2.89 11.70 13.07; Au60 -4.46 4.21 13.12; Au61 -2.98 6.79 13.06; Au62 -4.36 9.26 13.15; Au63 0.01 1.64 13.12; Au64 -1.35 4.17 13.10; Au65 1.43 6.07 14.99; Br66 1.39 8.45 15.84; Br67 -2.90 4.31 15.29", "saddle 6": "Au49 -0.17 6.81 12.88; Au52 1.48 4.08 13.16; Au53 3.07 6.70 13.03; Au54 1.43 9.24 13.17; Au57 5.84 6.69 13.14; Au58 4.38 9.22 13.11; Au59 2.86 11.69 13.11; Au60 -4.39 4.16 13.08; Au61 -2.99 6.74 13.14; Au62 -4.37 9.22 13.15; Au63 0.01 1.61 13.12; Au64 -1.46 4.06 13.11; Au65 1.33 6.05 14.96; Br66 1.41 8.48 15.79; Br67 -1.62 5.38 15.41", "the path's end": "Au49 -0.08 6.72 13.09; Au52 1.44 4.16 13.09; Au53 2.96 6.71 13.09; Au54 1.43 9.26 13.09; Au57 5.81 6.70 13.12; Au58 4.38 9.21 13.09; Au59 2.89 11.76 13.09; Au60 -4.36 4.20 13.13; Au61 -2.93 6.70 13.12; Au62 -4.36 9.22 13.12; Au63 -0.03 1.66 13.09; Au64 -1.50 4.19 13.09; Au65 1.44 6.70 15.52; Br66 1.50 9.11 15.79; Br67 1.39 4.29 15.80"}, "notes_on_the_results": {"doubts": ["At saddle 2 none of the step's own bonds is clearly forming or breaking: each is either well beyond a bond's length or little changed by the unstable mode, in which Br67 moves most. So it's either a very loose saddle or that of another motion on the way, such as a group's turning. Values that rest on it are this path's, and a better path may lie lower."]}, "run_times": ["search for an adatom's site with the learned potential PET-MAD and D3(BJ), 2 runs (67 atoms): 383 to 431 s each on 16 vCPUs (AMD EPYC, Intel Xeon).", "r²SCAN+rVV10 relaxation, with the learned potential PET-MAD choosing the steps, 10 runs (64 to 67 atoms): 93 to 706 s each on 16 vCPUs (AMD EPYC, AMD EPYC 9755, Intel Xeon, Intel Xeon 6975P-C).", "r²SCAN+rVV10 single point, with a search for lower electronic states, 21 runs (64 to 67 atoms): 620 to 1,632 s each on 16 vCPUs (AMD EPYC, AMD EPYC 9755, Intel Xeon, Intel Xeon 6975P-C).", "r²SCAN+rVV10 relaxations of a molecule in the DFT code, from several shapes and spins (3 atoms): 2,160 s on 8 vCPUs (Intel Xeon).", "search for the step's paths with the learned potential PET-MAD and D3(BJ) (67 atoms): 982 s on 16 vCPUs (AMD EPYC).", "starts for a second search with the learned potential PET-MAD and D3(BJ) (67 atoms): 362 s on 8 vCPUs (AMD EPYC).", "searches for saddles and their ends with a learned potential, and not DFT, 6 runs (67 atoms): 35 to 92 s each on one shared H100.", "single points on a second search's paths with the learned potential PET-MAD and D3(BJ) (67 atoms): 35 s on 4 vCPUs (AMD EPYC).", "r²SCAN+rVV10 search for saddles and their ends in the DFT code, with the learned potential PET-MAD choosing the steps, 2 runs (67 atoms): 3,066 to 6,919 s each on 16 vCPUs (Intel Xeon, Intel Xeon 6975P-C).", "r²SCAN+rVV10 relaxation of a molecule in the DFT code, with the learned potential PET-MAD choosing the steps, 2 runs (3 atoms): 289 to 393 s each on 8 vCPUs (Intel Xeon).", "r²SCAN+rVV10 single point of a molecule in the DFT code, with a search for lower electronic states, 2 runs (3 atoms): 111 to 302 s each on 8 vCPUs (Intel Xeon).", "rev-vdW-DF2 single point of a molecule in the DFT code, with a search for lower electronic states (3 atoms): 113 s on 8 vCPUs (Intel Xeon).", "RPBE single point of a molecule in the DFT code, with a search for lower electronic states (3 atoms): 28 s on 8 vCPUs (AMD EPYC).", "rev-vdW-DF2 single point, with a search for lower electronic states, 2 runs (67 atoms): 618 to 964 s each on 16 vCPUs (Intel Xeon).", "RPBE single point, with a search for lower electronic states, 2 runs (67 atoms): 402 to 543 s each on 16 vCPUs (Intel Xeon).", "rev-vdW-DF2 single points on 3 structures in the DFT code, with a search for lower electronic states (67 atoms): 903 s on 16 vCPUs (AMD EPYC).", "RPBE single points on 3 structures in the DFT code, with a search for lower electronic states (67 atoms): 861 s on 16 vCPUs (AMD EPYC).", "r²SCAN+rVV10 force constants by finite differences in the DFT code, 6 runs (64 to 67 atoms): 1,459 to 4,109 s each on 16 vCPUs (AMD EPYC, AMD EPYC 9755, Intel Xeon, Intel Xeon 6975P-C).", "r²SCAN+rVV10 force constants by finite differences in the DFT code (3 atoms): 260 s on 8 vCPUs (AMD EPYC).", "relaxations with a learned potential, and not DFT (67 atoms): 1 s on one shared H100.", "r²SCAN+rVV10 rough relaxation of a proposed saddle across its mode in the DFT code, with the learned potential PET-MAD choosing the steps, 13 runs (67 atoms): 158 to 279 s each on 16 vCPUs (AMD EPYC 9755, Intel Xeon, Intel Xeon 6975P-C, Intel Xeon Platinum 8488C).", "r²SCAN+rVV10 rough relaxation of a proposed minimum in the DFT code, with the learned potential PET-MAD choosing the steps, 10 runs (67 atoms): 187 to 236 s each on 16 vCPUs (AMD EPYC 9755).", "rev-vdW-DF2 single points on 6 structures in the DFT code, with a search for lower electronic states (67 atoms): 3,608 s on 16 vCPUs (AMD EPYC 9755).", "RPBE single points on 6 structures in the DFT code, with a search for lower electronic states (67 atoms): 3,403 s on 16 vCPUs (AMD EPYC 9755)."]}